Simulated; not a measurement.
{"formula": "FePd2Zn", "space_group": "P4/mmm", "property": "plasma frequency and Fermi velocity", "method": {"name": "r²SCAN", "program": "The DFT code and BoltzTraP2 26.3.1", "known_error": "In our tests on 28 metals, its plasma frequencies missed the measured ones by 13% in the median and were mostly too high, most of all in the magnets Fe and FeSn, at 1.7 and 2.6 times the measured."}, "notes": ["BoltzTraP2 interpolated the bands from 355 irreducible k-points. The sums over the Fermi surface are at 300 K, without spin–orbit coupling. The plasma frequency is Drude's, unscreened. All electrons are taken to have one mean free path λ, which isn't calculated. Correlations that make electrons heavier are left out.", "These are the figures of the magnetic order that is given, and can change much with that order.", "The remaining notes are on the crystal's structure and ground state.", "r²SCAN puts the magnetic metals Cr, Fe and Co too low in energy beside many of their compounds, so one that has been made can seem unstable, most of all where that element is among its competing phases.", "r²SCAN can give a metal moments that are too large, or that the real one lacks, and can choose the wrong order."], "values": {"plasma_frequency_eV": 6.26, "rms_fermi_velocity_1e5_m_per_s": 6.8, "resistivity_times_mean_free_path_1e-16_ohm_m2": 10.4, "lowest_plasma_frequency_eV": 5.84, "highest_plasma_frequency_eV": 7.02, "resistivity_times_mean_free_path_along_best_axis_1e-16_ohm_m2": 9.91, "resistivity_times_mean_free_path_along_worst_axis_1e-16_ohm_m2": 10.7, "spin_polarisation_of_current_percent": 52}, "structure": {"cell": {"a": 2.797, "c": 7.076}, "sites": [["Fe", "1a", 0, 0, 0], ["Pd", "2h", 0.5, 0.5, 0.2528], ["Zn", "1b", 0, 0, 0.5]], "relaxed_in": "r²SCAN", "starting_structure": "a calculated one from the Alexandria database"}, "ground_state": {"method": "r²SCAN", "program": "dft", "energy_above_hull_meV_per_atom": 26, "magnetic_order": "ferromagnetic"}, "notes_on_the_results": {"notes": ["The plasma frequency is 5.84 eV in the ab plane and 7.02 along c, with a root mean square of 6.26.", "The resistivity times λ is 10.7 × 10⁻¹⁶ Ω m² in the ab plane and 9.91 along c, with a harmonic mean of 10.4.", "The mean plasma frequency is 5.46 eV for the majority spin and 3.07 eV for the minority spin, which add in squares. In these sums the two spins have 0.11 and 0.34 states per eV and atom, with root-mean-square velocities of 12.2 and 3.81 × 10⁵ m/s. With one relaxation time, the current's spin polarisation is 52%, in favour of the majority spin."]}, "run_times": {"this_property": ["r²SCAN single point with band energies, 3 runs (4 atoms, 4,624 k-points, spin-polarised): from 9 s (bands at 140 k-points) to 16 s (bands at 320 k-points) on 16 vCPUs (AMD EPYC), summing to 38 s.", "BoltzTraP2, band interpolation and Boltzmann transport, 2 runs (4 atoms, 11 bands): 15 s (355 irreducible k-points) and 16 s (140 irreducible k-points) on 4 vCPUs (AMD EPYC).", "Together these used 12 vCPU-minutes."]}}